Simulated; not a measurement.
{"formula": "PbPtCrO6", "space_group": "P-31c", "property": "band gap", "method": {"name": "HSE06, without phonons or spin–orbit coupling, but for the values that name the coupling", "program": "dft", "known_error": "In our tests on 44 magnetic insulators of 3d metals, HSE06 missed the measured gap, mostly an edge of absorption, by 0.7 eV on average, and was usually too wide."}, "notes": ["Whether the gap is direct is judged in the zone of the magnetic cell, which is twice as large as the crystal's primitive cell and folds its bands.", "HSE06 can hold up moments and open a false gap in a compound that is really a metal, as many with one d electron or a mixed valence are.", "That is with the moments along c, and is only an estimate, since a magnet's band edges may be other states in the two methods.", "The remaining notes are on the crystal's structure and ground state.", "r²SCAN can choose the wrong magnetic order, or give one to a crystal that really has none."], "caution": "The crystal's structure or ground state is in some doubt; see the notes after the results.", "structure": {"cell": {"a": 5.099, "c": 9.249}, "sites": [["Pb", "2b", 0, 0, 0], ["Pt", "2c", "1/3", "2/3", 0.25], ["Cr", "2d", "2/3", "1/3", 0.25], ["O", "12i", 0.0127, 0.3676, 0.6354]], "relaxed_in": "r²SCAN", "starting_structure": "a calculated one from the Alexandria database"}, "values": {"band_gap_eV": 1.38, "gap_type": "indirect", "least_direct_gap_eV": 1.42, "band_gap_with_spin_orbit_eV": 1.37}, "ground_state": {"method": "r²SCAN", "program": "dft", "energy_above_hull_meV_per_atom": 167, "band_gap_eV": 0.22, "band_gap_with_spin_orbit_eV": 0.22, "magnetic_order": "antiferromagnetic", "kind_of_order_is_decided_in_this_method": false}, "notes_on_the_results": {"notes": ["The gap with spin–orbit coupling is HSE06's, less the 0.01 eV that the coupling takes from the gap in r²SCAN on this structure.", "The coupling changes the ground state's gap by at most a third, and on average narrows its direct gaps by under a third of the least one, so the bands are taken not to be inverted by it.", "The remaining notes are on the crystal's structure and ground state.", "The magnetic order is undecided, since the states that were compared may fill their orbitals differently.", "In its magnetic order, a distortion strains the crystal by up to 0.3% and shifts atoms by up to 0.01 Å, which is averaged out in the structure that is given.", "The ground state's band edges weren't searched for again with spin–orbit coupling, so its gap with that may be too wide."]}, "run_times": {"this_property": ["HSE06 single point with band energies (36 atoms, 16 k-points, bands at 5 k-points, spin-polarised): 3.0 min on 16 vCPUs (Intel Xeon)."]}}